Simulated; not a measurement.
{"formula": "CuMg14AlO16", "space_group": "P4/mmm", "property": "Seebeck coefficient against doping and temperature", "of": {"carriers": "holes"}, "method": {"name": "Boltzmann equation at a constant relaxation time, on HSE06's bands with spin–orbit coupling, as our own script fitted them to its levels and r²SCAN's", "program": "The DFT code and BoltzTraP2 26.3.1", "known_error": "In our tests on 16 doped crystals with gaps under 1 eV in r²SCAN, it missed 66 measured coefficients by 20 μV/K in the median, and nine in ten by under 70. Our checks add no k-points between the lines that a note describes, so a value can occasionally be off by several times what they show, above all where many bands cross near an edge, as in a supercell."}, "notes": ["But for a few atoms, the crystal's cell is nearly 16 copies of a smaller one. The smaller cell's bands and phonon branches are folded into this one's zone, so a gap may be direct, or a state or mode lie at Γ, only by that folding.", "Each mass is that of one parabolic band with as many holes and the same conductivity or Seebeck coefficient.", "While one sign of carrier conducts, the coefficient depends on how the relaxation time changes with energy, and not on its length. The second set of values has scattering in proportion to the density of states, which in doped crystals missed measurements by more, nearly always falling short, and sometimes had the wrong sign.", "The highest power factor is sought among the dopings of 10¹⁷ to 10²¹ per cm³ that give the coefficient the carriers' own sign, and leave the Fermi level within 0.5 eV of the gap.", "Doping only moves the Fermi level in the static crystal's bands, which is crude at 10²¹ per cm³. Phonon drag and polarons are left out, and whether the crystal can be so doped or so heated isn't calculated.", "The remaining notes are on the crystal's structure and ground state.", "r²SCAN binds monovalent Cu in oxides too weakly against divalent Cu and the metal, by about 0.1 eV for each Cu atom in our test against measurement. So it makes Cu₂O unstable against CuO and Cu, though the real one is stable.", "r²SCAN puts Cu's and Ag's filled d levels too high, so such a compound's gap is typically 0.8 to 1.5 eV too narrow, and can close."], "caution": "Some of these results are doubtful; see the notes after them.", "values": {"net_doping_per_cm3": [1e+18, 1e+19, 1e+20, 1e+21], "seebeck_coefficient_microvolt_per_K": {"300 K": [686, 488, 287, 72], "600 K": [717, 518, 318, 106], "900 K": [734, 535, 335, 125]}, "seebeck_coefficient_with_scattering_by_density_of_states_microvolt_per_K": {"300 K": [730, 532, 331, 107], "600 K": [759, 561, 360, 143], "900 K": [774, 575, 375, 160]}, "seebeck_coefficient_by_axis_microvolt_per_K": {"a": {"300 K": [null, null, null, null], "600 K": [null, null, null, null], "900 K": [null, null, null, null]}, "c": {"300 K": [687, 488, 288, 72], "600 K": [717, 518, 318, 106], "900 K": [734, 535, 336, 125]}}, "conductivity_over_relaxation_time_1e18_per_ohm_m_s": {"300 K": [0.0094, 0.094, 0.94, 9.3], "600 K": [0.0093, 0.093, 0.93, 9.2], "900 K": [0.0093, 0.093, 0.92, 9.2]}, "conductivity_over_relaxation_time_by_axis_1e18_per_ohm_m_s": {"a": {"300 K": [null, null, null, null], "600 K": [null, null, null, null], "900 K": [null, null, null, null]}, "c": {"300 K": [0.028, 0.28, 2.8, 28], "600 K": [0.028, 0.28, 2.8, 28], "900 K": [0.028, 0.28, 2.8, 27]}}, "fermi_level_below_the_valence_band_top_eV": {"300 K": [-0.16, -0.1, -0.04, 0.06], "600 K": [-0.35, -0.23, -0.11, 0.06], "900 K": [-0.54, -0.36, -0.18, 0.06]}, "conductivity_mass_in_electron_masses": {"300 K": [3.0, 3.0, 3.0, 3.0], "600 K": [3.0, 3.0, 3.0, 3.0], "900 K": [3.0, 3.0, 3.0, 3.1]}, "seebeck_mass_in_electron_masses": {"300 K": [4.5, 4.4, 4.3, 2.5], "600 K": [2.8, 2.8, 2.7, 1.9], "900 K": [2.1, 2.1, 2.1, 1.6]}, "highest_power_factor_over_relaxation_time_1e10_W_per_m_K2_s": {"300 K": 10, "600 K": 14, "900 K": 17}, "doping_at_that_power_factor_per_cm3": {"300 K": 3e+20, "600 K": 4e+20, "900 K": 5e+20}, "seebeck_coefficient_at_that_power_factor_microvolt_per_K": {"300 K": 187, "600 K": 187, "900 K": 188}, "gap_of_these_bands_eV": 2.36}, "structure": {"cell": {"a": 8.441, "c": 4.178}, "sites": [["Cu", "1a", 0, 0, 0], ["Mg", "2f", 0, 0.5, 0], ["Mg", "4j", 0.2447, 0.2447, 0], ["Mg", "4m", 0.2453, 0, 0.5], ["Mg", "4o", 0.2479, 0.5, 0.5], ["Al", "1c", 0.5, 0.5, 0], ["O", "1b", 0, 0, 0.5], ["O", "1d", 0.5, 0.5, 0.5], ["O", "2e", 0, 0.5, 0.5], ["O", "4k", 0.2509, 0.2509, 0.5], ["O", "4l", 0.269, 0, 0], ["O", "4n", 0.2717, 0.5, 0]], "relaxed_in": "r²SCAN", "starting_structure": "a calculated one from the Alexandria database"}, "ground_state": {"method": "r²SCAN", "program": "dft", "energy_above_hull_meV_per_atom": 71, "magnetic_order": "none"}, "notes_on_the_results": {"notes": ["The bands are r²SCAN's, corrected by a fit to HSE06's own levels at 36 k-points. Near the edges the fit misses a point that is left out of it by about 1 meV, on average.", "The bands have a gap of 2.36 eV, against a gap of 0.97 eV in r²SCAN with spin–orbit coupling.", "Within 0.3 eV of their top, the valence bands have maxima at R (one valley). Valleys with a barrier of under 15 meV between them count as one. Where two bands cross, the interpolation can make the crossing look like a valley.", "The sums count the calculated bands' states within 1.2 eV of the band edges, with BoltzTraP2's limit on the Fermi function's argument (fd._FD_XMAX) set to 60. For the second set, our script finds the mean squared velocity at each energy in bins of 0.005 meV, on up to eight randomly shifted k-meshes.", "BoltzTraP2 interpolated the bands from 324 k-points that symmetry leaves distinct, and misses further points near the edges by about 1 meV. The crystal's lattice planes lie up to 8.4 Å apart, so each k-point near a band edge was put on a line of 16 across the zone, at right angles to those planes. As a check, the sums were repeated with lines of half as many, with other random shifts. That changes the given tables of Seebeck coefficients and conductivities by 1% or less, with a coefficient's size taken as at least 86 μV/K and at most 500. The values along an axis are null wherever it conducts under 2% as well as the best, since the fit's errors of a few meV can exceed the bands' own dispersion along it.", "The values without an axis are for grains of all orientations side by side. It can conduct under 5% as well in the plane of a and b as it does at best, so the coefficient there is of little use.", "The remaining notes are on the crystal's structure and ground state.", "Another structure of this formula, one from the Materials Project in space group Pmmm, lies 16 meV per atom below the crystal."]}, "run_times": {"this_property": ["r²SCAN+SOC single point with band energies, 6 runs (32 atoms, 72 k-points): from 28 s (bands at 6 k-points) to 56 s (bands at 44 k-points) on 16 vCPUs (Intel Xeon), summing to 4.2 min.", "Gaussian-process model of a hybrid's correction to the bands, 3 runs: 1 s each on 4 vCPUs (AMD EPYC), summing to 3 s.", "HSE06+SOC single point with band energies, 5 runs (32 atoms, 12 k-points, bands at 6 k-points, light settings): 64 s to 2.9 min each on 32 vCPUs (Intel Xeon), summing to 8.9 min.", "r²SCAN+SOC single point with band energies, 4 runs (32 atoms, 72 k-points, bands at 57 k-points): 83 s to 6.9 min each on 16 vCPUs (Intel Xeon), summing to 12 min.", "BoltzTraP2, band interpolation and Boltzmann transport, 2 runs (32 atoms, 3 bands): 7 s (187 irreducible k-points) and 9 s (324 irreducible k-points) on 4 vCPUs (Intel Xeon).", "BoltzTraP2, band interpolation and search for valleys (32 atoms, 3 bands, 102 irreducible k-points): 3 s on 4 vCPUs (Intel Xeon).", "Together these used 9.0 vCPU-hours."]}}